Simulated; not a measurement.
{"formula": "CaNiSn", "space_group": "C2/m", "property": "optical response and colour of a metal", "method": {"name": "r²SCAN", "program": "dft", "known_error": "In our tests on 21 metals, its reflectance near 633 nm missed the measured one by 4 percentage points in the median, but by 19 to 28 in copper, TiN and AuAl₂, and in an earlier test by 38 in VN."}, "notes": ["The spectrum is that of independent particles, without local fields or spin–orbit coupling. The free electrons' damping isn't calculated, but taken as 0.1 eV. The transitions between bands are smeared by 0.1 eV, and their lifetimes, which would smooth peaks and dips, are left out.", "A reflectance is a flat surface's at normal incidence, and the colour is that of its mirror reflection in daylight. They and ε are means over polarisations. The film is free-standing and has that mean ε, and the sunlight is AM1.5G. The sphere is far smaller than the wavelength, and a value for a range is a mean over photon energy. The dip is the lowest clear local minimum from 390 to 750 nm, and its place is only rough.", "The lowest plasmon is taken as the first energy at which ε₁ rises through zero with an ε₂ under 2, or under 5 if that zero is sharp. The strongest peak of energy loss can lie far higher. Over 8 eV ε₁ often grazes zero, so the plasmon can be many eV wide, and another zero could have counted. Its energy hasn't been tested against measurement."], "caution": "The crystal's structure or ground state is in some doubt; see the notes after the results.", "values": {"unscreened_plasma_energy_of_free_electrons_eV": 3.63, "least_unscreened_plasma_energy_over_polarisations_eV": 2.77, "polarisation_of_plasmon_and_onset": "in the direction in which the crystal conducts best", "lowest_plasmon_eV": 12.4, "interband_onset_eV": null, "reflectance_percent": {"450 nm": 38, "550 nm": 47, "633 nm": 50, "650 nm": 51}, "permittivity_at_633_nm": {"ε1": -2.2, "ε2": 13}, "dip_in_reflectance": {"wavelength_nm": 450, "reflectance_percent": 38}, "interband_ε2": {"0.5 eV": 46, "0.75 eV": 34, "1 eV": 28, "1.25 eV": 23, "1.5 eV": 18, "2 eV": 12, "3 eV": 9.7, "5 eV": 6.0}, "plasmonic_quality_−ε1/ε2_at_633_nm": 0.17, "colour_CIELAB": {"L*": 74, "a*": 0, "b*": 9, "C*": 9}, "sunlight_absorbed_by_an_opaque_piece_percent": 46, "daylight_through_a_10_nm_film_percent": 37, "width_of_hyperbolic_range_eV": 0.0, "absorption_of_a_small_sphere_in_water_um2_per_um3": {"400 to 700 nm": 23, "700 to 1350 nm": 6.9}, "mean_interband_ε2_from_800_to_2500_nm": 29}, "structure": {"cell": {"a": 11.779, "b": 4.357, "c": 5.293, "beta": 101.58}, "sites": [["Ca", "4i", 0.1193, 0, 0.3195], ["Ni", "4i", 0.2055, 0, 0.8786], ["Sn", "4i", 0.4, 0, 0.1907]], "relaxed_in": "r²SCAN", "starting_structure": "a calculated one from the Alexandria database"}, "ground_state": {"method": "r²SCAN", "program": "dft", "energy_above_hull_meV_per_atom": 14, "magnetic_order": "none"}, "notes_on_the_results": {"notes": ["The free electrons' plasma energy is 3.63 eV (4.1 along b, 3.9 along a and 2.8 perpendicular to the ab plane). The plasmon is given for light polarised in the direction in which the crystal conducts best. That polarisation's ε₁ first rises through zero at 2.69 eV, but with an ε₂ of 7.6 that is too damped to count as a plasmon. The lowest zero that is sharp, or has little loss, is the plasmon at 12.40 eV.", "For light polarised in the direction in which the crystal conducts best, the ε₂ of the transitions between bands is already over 1 at 0.3 eV, the lowest energy that is looked at, so no onset is given. A clear window, in which it stays under 1 just above the plasmon, is looked for only where the plasmon lies under 5 eV.", "At 633 nm, depending on the polarisation, the reflectance runs from 48 to 53%, a contrast of 5 points.", "The absorption of a small sphere of it in water has no strong, clear peak between 0.5 and 5 eV, but rises to 76 μm² per μm³ by 5 eV. The sphere's plasmon needs ε₁ near −3.5 and a small ε₂.", "From 2.36 eV to 4.39 eV, ε₁ is negative for one polarisation and positive for another, and that is the widest of several such stretches. But to count as hyperbolic it has to be larger in size than ε₂ in both, and no such range is 0.05 eV wide. Within that stretch it comes nearest at 3.19 eV, where ε is −2.6 + 10i at 38° from a and 2.5 + 9.7i at 26° from c.", "The remaining notes are on the crystal's structure and ground state.", "Another structure of this formula, one built by analogy with a form of CaPdSn, in space group Pnma, lies 10 meV per atom below the crystal."]}, "run_times": {"this_property": ["r²SCAN single point with independent-particle optics (6 atoms, 480 k-points, 240-point k-mesh for the optics, 102 bands, k·p interpolation between the k-points): 2.4 min on 4 vCPUs (Intel Xeon)."]}}